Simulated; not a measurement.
{"formula": "Cs2Al(NO3)5", "space_group": "P3_121", "property": "refractive index and optical absorption", "method": {"name": "r²SCAN by independent particles, moved to HSE06's gap, without excitons, local fields, phonons or spin–orbit coupling", "program": "dft", "known_error": "In our tests on 54 crystals with direct gaps over 1.2 eV, it missed the refractive index measured below the gap by 3% on average, while Abbe numbers were about a quarter too high, and absorption near the edge was often only half the measured."}, "notes": ["Local fields, which are strong in a molecule or a molecular ion, would lower the index most along its bonds, and can halve the birefringence.", "The nitrate ion also absorbs light near 4.1 eV, by an excitation within the ion, which a band gap leaves out (in water at 303 nm: Holliman et al., 2017, Sci. Rep. 7, 11105).", "Coordinates of k are in the reciprocal axes of the conventional cell.", "The remaining notes are on the crystal's structure and ground state.", "The gap in r²SCAN is typically 20 to 30% too narrow, by our tests."], "caution": "Some of these results are doubtful; see the notes after them.", "values": {"refractive_index_at_long_wavelengths": 1.58, "electronic_permittivity": 2.48, "refractive_index_at_589_nm": 1.6, "refractive_index_at_589_nm_by_polarisation": {"across c": 1.63, "along c": 1.52}, "birefringence_at_long_wavelengths": 0.098, "birefringence_at_589_nm": 0.105, "abbe_number": 43, "onset_of_direct_absorption_at_1_per_μm_eV": 5.75, "onset_above_band_gap_eV": 0.69, "onset_of_direct_absorption_at_10_per_μm_eV": 6.52, "direct_absorption_at_589_nm_per_μm": 0, "efficiency_of_an_ideal_solar_cell_0.5_μm_thick_by_direct_absorption_percent": 0.0}, "structure": {"cell": {"a": 11.059, "c": 9.954}, "sites": [["Cs", "3a", 0.2959, 0, "1/3"], ["Cs", "3b", 0.4624, 0, "5/6"], ["Al", "3a", 0.6862, 0, "1/3"], ["N", "3a", 0.902, 0, "1/3"], ["N", "6c", 0.0937, 0.749, 0.9406], ["N", "6c", 0.2454, 0.6834, 0.5811], ["O", "3a", 0.0106, 0, "1/3"], ["O", "6c", 0.0293, 0.7042, 0.36], ["O", "6c", 0.088, 0.8815, 0.6009], ["O", "6c", 0.1089, 0.6181, 0.5948], ["O", "6c", 0.1269, 0.7623, 0.8126], ["O", "6c", 0.1882, 0.3777, 0.3534], ["O", "6c", 0.1884, 0.4981, 0.9081], ["O", "6c", 0.2985, 0.61, 0.5742]], "relaxed_in": "r²SCAN", "starting_structure": "a calculated one from the Materials Project"}, "ground_state": {"method": "r²SCAN", "program": "dft", "energy_above_hull_meV_per_atom": 0, "magnetic_order": "none"}, "notes_on_the_results": {"notes": ["Every transition is moved up by 1.52 eV, which makes the least direct gap 5.09 eV, as in HSE06. The band gap in HSE06 is 5.06 eV, and without phonons nothing is absorbed between the two.", "The transition across r²SCAN's least direct gap, at a point near k = (0, 0, 0.33), is weak: its Kane energy 2|p|²/m is 0.01 eV, as a mean over polarisations. That is summed over the 5 transitions within about 0.03 eV of the lowest. The first transition at that point whose mean Kane energy is 1 eV or more lies 1.66 eV higher.", "Direct absorption that is under 1 per μm, but can still matter in a thick piece, begins at the least direct gap of 5.09 eV.", "Some polarisation reaches 1 per μm at 5.19 eV, but from 5.45 to 5.74 eV none does, and only at 5.93 eV do they all. By axis, it is first reached at 5.19 eV across c and 5.93 eV along c. In between, the strongest absorption falls back to 0.11 per μm, at 5.68 eV.", "Up to 12 eV, the mean ε₂, smoothed by 0.1 eV, has peaks of 6.0 at 7.2 eV and 1.3 at 11.4 eV.", "A weaker band lies below the main absorption, and the onset at 1 per μm may be either's.", "The onsets share the error of HSE06's gap. In our tests on crystals other than halides to which it gave 4 to 6 eV, HSE06 missed 14 measured band gaps by 0.4 eV on average, nearly always too narrow, and 28 edges of absorption by as much, either way."]}, "run_times": {"this_property": ["HSE06 single point with band energies (69 atoms, 9 k-points, bands at 6 k-points): 80 s on 32 vCPUs (AMD EPYC).", "r²SCAN single point with independent-particle optics (69 atoms, 18 k-points, 422 bands, k·p interpolation between the k-points): 1.8 min on 16 vCPUs (AMD EPYC).", "r²SCAN single point with independent-particle optics (69 atoms, 18 k-points, 1 k-point for the optics, 122 empty bands): 68 s on 16 vCPUs (AMD EPYC).", "Together these used 89 vCPU-minutes."]}}